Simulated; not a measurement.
{"formula": "PdSO3", "space_group": "P2_1/m", "property": "one free layer's structure and bands, and the energy to peel it off the crystal", "method": {"name": "r²SCAN+rVV10, with HSE06 for the gap that is marked so", "program": "dft", "known_error": "In our tests its exfoliation energies lay within the wide scatter of measurements for three crystals and 35% under the one measurement for a fourth, the gaps of 11 monolayers were on average a fifth narrower than tunnelling spectra give on a substrate (which itself narrows them), and the ionisation energies of three dichalcogenides were within 0.15 eV of the usual values on a substrate, so that with the narrow gaps their affinities came out 0.4 to 0.6 eV too large, while wide-gap BN's ionisation energy was 1.5 eV too small. Those tests were all without HSE06."}, "notes": ["Energies are for each Å² that the layer has in the crystal.", "X lies along the layer's a, and Y along its b.", "The layer's values leave out spin–orbit coupling.", "The shortest contact between the crystal's layers is O–O.", "The layer was relaxed with about 14 Å of vacuum between its images, keeping its symmetry, and wasn't tested for distortions or unstable vibrations. Its cell is converged to about 0.3% by its stress, with any steps made between relaxations in fixed cells.", "The space group and the ground state are the bulk crystal's, as are the sizes of the errors in the later notes, though their warnings about the method hold for the layer too.", "The remaining notes are on the crystal's structure and ground state.", "In our tests on compounds of Rh, Ir, Pd, Pt or Au with oxygen or a halogen, the gap in r²SCAN+rVV10 was typically 30 to 50% narrower than HSE06's, which may itself be too wide."], "caution": "Some of these results are doubtful; see the notes after them.", "structure": {"free_layer": {"layer_group_in_its_standard_setting": "p2_1/m11", "cell": {"a": 3.938, "b": 6.377, "gamma": 90.0}, "columns": ["element", "x", "y", "height_Å"], "atoms": [["Pd", 0.0, 0.0, 0.0], ["Pd", 0.0, 0.5, 0.0], ["S", 0.5023, 0.25, -1.829], ["S", 0.4977, 0.75, 1.829], ["O", 0.7145, 0.0548, -1.658], ["O", 0.7145, 0.4452, -1.658], ["O", 0.2959, 0.25, -0.391], ["O", 0.7041, 0.75, 0.391], ["O", 0.2855, 0.5548, 1.658], ["O", 0.2855, 0.9452, 1.658]], "relaxed_in": "r²SCAN+rVV10"}, "bulk_crystal": {"cell": {"a": 4.043, "b": 6.755, "c": 5.089, "beta": 96.42}, "sites": [["Pd", "2a", 0, 0, 0], ["S", "2e", 0.4714, 0.25, 0.6642], ["O", "2e", 0.7253, 0.25, 0.9421], ["O", "4f", 0.27, 0.066, 0.7004]], "relaxed_in": "r²SCAN+rVV10", "starting_structure": "a calculated one from the Alexandria database"}}, "values": {"exfoliation_energy_meV_per_Å2": 15.6, "exfoliation_energy_meV_per_atom": 43, "layer_band_gap_eV": 1.65, "layer_gap_is_direct": false, "layer_least_direct_gap_eV": 1.78, "layer_valence_top_at": "X", "layer_conduction_bottom_at": "a point 0.7 of the way from Γ to Y", "layer_band_gap_hse06_eV": 3.23, "layer_ionisation_energy_eV": 6.39, "layer_electron_affinity_eV": 4.74, "layer_magnetic_order": "none", "layer_thickness_between_outermost_nuclei_Å": 3.66, "layer_strain_when_freed_percent": {"least": -5.6, "greatest": -2.6}, "layer_spacing_in_the_crystal_Å": 5.06, "shortest_contact_between_layers_Å": 2.95}, "ground_state": {"method": "r²SCAN+rVV10", "program": "dft", "energy_above_hull_meV_per_atom": 132, "magnetic_order": "none"}, "notes_on_the_results": {"notes": ["Where the edges lie is less sure than the gap, since other valleys may come close.", "In HSE06, by the DFT code, at the same positions and without spin–orbit coupling, the layer's gap is 3.23 eV, indirect by 0.19 eV. The crystal's gap in HSE06 is 3.29 eV.", "The remaining notes are on the crystal's structure and ground state.", "Another structure of this formula, one from Alexandria in space group P2_1/m too but with its atoms arranged differently, lies 79 meV per atom below the crystal."]}, "run_times": {"this_property": ["r²SCAN+rVV10 single point, 5 runs (10 atoms): from 9 s (144 k-points) to 17 s (24 k-points, cell with vacuum) on 4 vCPUs (AMD EPYC), summing to 67 s.", "r²SCAN+rVV10 relaxation in a fixed cell, 6 runs (10 atoms, 24 k-points, cell with vacuum): from 9 s (5 steps) to 15 s (7 steps) on 16 vCPUs (AMD EPYC), summing to 64 s.", "r²SCAN+rVV10 single point with band energies, 2 runs (10 atoms, 24 k-points, cell with vacuum): 8 s (bands at 34 k-points) and 10 s (bands at 70 k-points) on 16 vCPUs (AMD EPYC).", "HSE06 single point with band energies, 2 runs (10 atoms): 15 s (72 k-points, bands at 5 k-points) and 23 s (24 k-points, bands at 2 k-points, cell with vacuum) on 16 vCPUs (AMD EPYC).", "Together these used 36 vCPU-minutes."]}}